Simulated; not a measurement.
{"material": "amorphous Zr₀.₈Zn₀.₂O₁.₈ on GaN", "family": "amorphous insulators on GaN and silicon carbide", "design": {"channel": "GaN", "host": "Zr", "guest": "Zn", "share": 0.2, "nitrogen": 0}, "what": "one periodic stack of amorphous Zr₀.₈Zn₀.₂O₁.₈ and GaN(0001), with two interfaces", "formula": "Ga120Zn8Zr32H18N120O81", "method": "Quenched from the melt with the learned potential PET-MAD, and partly relaxed in r²SCAN with the channel's inner planes held. The barriers use this stack's line-up, HSE06 edges for the channel, and dielectric-dependent PBE0 edges for the vibrating glass. The channel is two mirrored halves, whose backs are capped with hydrogen and face each other across a gap.", "check_against_measurements": {"summary": "Barriers for holes were compared with 18 photoemission values from three groups, mostly of simple oxides on GaN. A change of insulator within one group's values was 0.63 eV off, against 1.03 eV for predicting no change, but among the metal oxides alone it was hardly better than predicting no change. Barriers for electrons failed the same check (1.6 eV off, no better than no change), and oxynitrides, the interface's own dipole and the other properties are unchecked.", "properties": {"barrier for holes": {"bar": "missed, with an error in a change of 0.63 eV, where 0.5 was allowed and predicting no change gives 1.03", "least_change_taken_as_resolved": "0.65 eV"}}, "failed": {"barrier for electrons": "an error in a change of 1.63 eV, against a bar of 0.50 and 1.60 for predicting no change"}}, "known_limit": "Against 12 measured cases on GaN and SiC, ten of this method's conduction edges were within about 0.8 eV, as often high as low. MgO's was about 3 eV too low, and that of an oxide of Al and Ti 1.5 eV too high. So a change in the barrier for electrons between insulators was no better than predicting none.", "caveats": ["By our own rule, a cell is partly crystallised if its cations' strongest Bragg peak is over half a perfect crystal's. Glassy ones have 0.15 to 0.4 of it, and some lie between.", "The hybrid's gaps of these glasses can miss those of real films by about 2 eV either way. Silica's is 9.9 eV against a measured 8.9 (Afanas'ev and Stesmans, 2000), and MgO's barriers on GaN are 2.3 eV for holes and 0.1 for electrons, against a measured 1.2 and 2.8 (Supardan and colleagues, 2019)."], "against_photoemission": "This very pair wasn't compared. In the check's ZrO₂ on GaN, the insulator's conduction edge over the channel's valence edge is 0.32 eV below one group's measured value, and the barrier for holes is 0.75 eV above one group's measured value. This design may miss by another amount.", "quench_ps": 13.8, "partly_crystallised": false, "strongest_bragg_peak_of_the_cations": 0.312, "barriers_ev": {"electrons": 1.403, "holes": 0.863}, "r2scan_gap_at_one_k_point_ev": 2.156, "largest_force_left_ev_angstrom": 0.071, "structure_from_learned_potential": {"lattice_angstrom": [[9.567, 5.524, 0.0], [-9.567, 5.524, 0.0], [0.0, 0.0, 46.785]], "sites_fractional": [["Ga", 0.0006, 0.5044, 0.599], ["Ga", 0.1656, 0.8396, 0.5993], ["Ga", 0.9946, 0.0009, 0.5983], ["Ga", 0.1667, 0.3365, 0.601], ["Ga", 0.3356, 0.6691, 0.6], ["Ga", 0.3313, 0.1674, 0.5975], ["Ga", 0.4969, 0.4991, 0.5976], ["Ga", 0.6641, 0.8353, 0.5986], ["Ga", 0.5028, 0.0024, 0.6004], ["Ga", 0.6642, 0.3342, 0.6006], ["Ga", 0.8334, 0.6686, 0.6009], ["Ga", 0.8364, 0.1725, 0.6012], ["N", 0.1688, 0.6725, 0.5867], ["N", 0.3352, 0.0018, 0.5861], ["N", 0.1635, 0.1683, 0.586], ["N", 0.3306, 0.5001, 0.5854], ["N", 0.4993, 0.8361, 0.5854], ["N", 0.4993, 0.3331, 0.5854], ["N", 0.6669, 0.6677, 0.5862], ["N", 0.8304, 0.0042, 0.5861], ["N", 0.6699, 0.1714, 0.5866], ["N", 0.8307, 0.5003, 0.5867], ["N", 0.9973, 0.8356, 0.5855], ["N", 0.0005, 0.337, 0.5863], ["Ga", 0.1674, 0.6675, 0.5446], ["Ga", 0.334, 0.9998, 0.5443], ["Ga", 0.166, 0.1674, 0.5442], ["Ga", 0.3323, 0.4997, 0.5441], ["Ga", 0.4997, 0.8338, 0.5442], ["Ga", 0.5006, 0.3333, 0.5438], ["Ga", 0.6674, 0.667, 0.5443], ["Ga", 0.8328, 0.001, 0.5442], ["Ga", 0.6675, 0.1675, 0.5448], ["Ga", 0.8326, 0.4998, 0.5447], ["Ga", 0.9994, 0.8333, 0.5441], ["Ga", 0.9999, 0.3334, 0.5446], ["N", 0.0, 0.5, 0.5305], ["N", 0.1667, 0.8333, 0.5305], ["N", 0.0, 0.0, 0.5305], ["N", 0.1667, 0.3333, 0.5305], ["N", 0.3333, 0.6667, 0.5305], ["N", 0.3333, 0.1667, 0.5305], ["N", 0.5, 0.5, 0.5305], ["N", 0.6667, 0.8333, 0.5305], ["N", 0.5, 0.0, 0.5305], ["N", 0.6667, 0.3333, 0.5305], ["N", 0.8333, 0.6667, 0.5305], ["N", 0.8333, 0.1667, 0.5305], ["Ga", 0.0, 0.5, 0.4887], ["Ga", 0.1667, 0.8333, 0.4887], ["Ga", 0.0, 0.0, 0.4887], ["Ga", 0.1667, 0.3333, 0.4887], ["Ga", 0.3333, 0.6667, 0.4887], ["Ga", 0.3333, 0.1667, 0.4887], ["Ga", 0.5, 0.5, 0.4887], ["Ga", 0.6667, 0.8333, 0.4887], ["Ga", 0.5, 0.0, 0.4887], ["Ga", 0.6667, 0.3333, 0.4887], ["Ga", 0.8333, 0.6667, 0.4887], ["Ga", 0.8333, 0.1667, 0.4887], ["N", 0.1667, 0.6667, 0.475], ["N", 0.3333, 1.0, 0.475], ["N", 0.1667, 0.1667, 0.475], ["N", 0.3333, 0.5, 0.475], ["N", 0.5, 0.8333, 0.475], ["N", 0.5, 0.3333, 0.475], ["N", 0.6667, 0.6667, 0.475], ["N", 0.8333, 1.0, 0.475], ["N", 0.6667, 0.1667, 0.475], ["N", 0.8333, 0.5, 0.475], ["N", 0.0, 0.8333, 0.475], ["N", 1.0, 0.3333, 0.475], ["Ga", 0.1667, 0.6667, 0.4332], ["Ga", 0.3333, 1.0, 0.4332], ["Ga", 0.1667, 0.1667, 0.4332], ["Ga", 0.3333, 0.5, 0.4332], ["Ga", 0.5, 0.8333, 0.4332], ["Ga", 0.5, 0.3333, 0.4332], ["Ga", 0.6667, 0.6667, 0.4332], ["Ga", 0.8333, 1.0, 0.4332], ["Ga", 0.6667, 0.1667, 0.4332], ["Ga", 0.8333, 0.5, 0.4332], ["Ga", 0.0, 0.8333, 0.4332], ["Ga", 1.0, 0.3333, 0.4332], ["N", 0.0, 0.5, 0.4195], ["N", 0.1667, 0.8333, 0.4195], ["N", 0.0, 0.0, 0.4195], ["N", 0.1667, 0.3333, 0.4195], ["N", 0.3333, 0.6667, 0.4195], ["N", 0.3333, 0.1667, 0.4195], ["N", 0.5, 0.5, 0.4195], ["N", 0.6667, 0.8333, 0.4195], ["N", 0.5, 0.0, 0.4195], ["N", 0.6667, 0.3333, 0.4195], ["N", 0.8333, 0.6667, 0.4195], ["N", 0.8333, 0.1667, 0.4195], ["Ga", 0.0, 0.5, 0.3777], ["Ga", 0.1667, 0.8333, 0.3777], ["Ga", 0.0, 0.0, 0.3777], ["Ga", 0.1667, 0.3333, 0.3777], ["Ga", 0.3333, 0.6667, 0.3777], ["Ga", 0.3333, 0.1667, 0.3777], ["Ga", 0.5, 0.5, 0.3777], ["Ga", 0.6667, 0.8333, 0.3777], ["Ga", 0.5, 0.0, 0.3777], ["Ga", 0.6667, 0.3333, 0.3777], ["Ga", 0.8333, 0.6667, 0.3777], ["Ga", 0.8333, 0.1667, 0.3777], ["N", 0.1667, 0.6667, 0.364], ["N", 0.3333, 1.0, 0.364], ["N", 0.1667, 0.1667, 0.364], ["N", 0.3333, 0.5, 0.364], ["N", 0.5, 0.8333, 0.364], ["N", 0.5, 0.3333, 0.364], ["N", 0.6667, 0.6667, 0.364], ["N", 0.8333, 1.0, 0.364], ["N", 0.6667, 0.1667, 0.364], ["N", 0.8333, 0.5, 0.364], ["N", 0.0, 0.8333, 0.364], ["N", 1.0, 0.3333, 0.364], ["H", 0.3333, 1.0, 0.3422], ["H", 0.1667, 0.1667, 0.3422], ["H", 0.3333, 0.5, 0.3422], ["H", 0.5, 0.8333, 0.3422], ["H", 0.6667, 0.6667, 0.3422], ["H", 0.6667, 0.1667, 0.3422], ["H", 0.8333, 0.5, 0.3422], ["H", 0.0, 0.8333, 0.3422], ["H", 1.0, 0.3333, 0.3422], ["Ga", 0.0012, 0.4959, 1.0], ["Ga", 0.1687, 0.8336, 0.0004], ["Ga", 0.0077, 0.0046, 0.9996], ["Ga", 0.1688, 0.3319, 0.0005], ["Ga", 0.3343, 0.6662, 0.9982], ["Ga", 0.3389, 0.1667, 0.9987], ["Ga", 0.5007, 0.4969, 0.0071], ["Ga", 0.6699, 0.8333, 0.0006], ["Ga", 0.5006, 0.9968, 0.9993], ["Ga", 0.6708, 0.3335, 0.9994], ["Ga", 0.8373, 0.6688, 0.0013], ["Ga", 0.8317, 0.1629, 0.9994], ["N", 0.1675, 0.664, 0.0134], ["N", 0.3359, 0.9984, 0.0134], ["N", 0.1728, 0.1693, 0.0142], ["N", 0.3354, 0.5017, 0.0138], ["N", 0.5006, 0.8295, 0.0134], ["N", 0.506, 0.3335, 0.0144], ["N", 0.6682, 0.6656, 0.014], ["N", 0.837, 0.0002, 0.0137], ["N", 0.6653, 0.1638, 0.0135], ["N", 0.8375, 0.5015, 0.0138], ["N", 0.0039, 0.836, 0.0142], ["N", 0.9994, 0.3295, 0.0133], ["Ga", 0.1667, 0.6663, 0.0551], ["Ga", 0.3339, 0.9998, 0.0551], ["Ga", 0.1675, 0.1667, 0.0553], ["Ga", 0.332, 0.5006, 0.0561], ["Ga", 0.4996, 0.8328, 0.0551], ["Ga", 0.5006, 0.3312, 0.0562], ["Ga", 0.6684, 0.6682, 0.0564], ["Ga", 0.8347, 0.0008, 0.0552], ["Ga", 0.6663, 0.1658, 0.0551], ["Ga", 0.834, 0.5, 0.0554], ["Ga", 0.0013, 0.8346, 0.0556], ["Ga", 0.9994, 0.3325, 0.0552], ["N", 0.0, 0.5, 0.0692], ["N", 0.1667, 0.8333, 0.0692], ["N", 0.0, 0.0, 0.0692], ["N", 0.1667, 0.3333, 0.0692], ["N", 0.3333, 0.6667, 0.0692], ["N", 0.3333, 0.1667, 0.0692], ["N", 0.5, 0.5, 0.0692], ["N", 0.6667, 0.8333, 0.0692], ["N", 0.5, 0.0, 0.0692], ["N", 0.6667, 0.3333, 0.0692], ["N", 0.8333, 0.6667, 0.0692], ["N", 0.8333, 0.1667, 0.0692], ["Ga", 0.0, 0.5, 0.111], ["Ga", 0.1667, 0.8333, 0.111], ["Ga", 0.0, 0.0, 0.111], ["Ga", 0.1667, 0.3333, 0.111], ["Ga", 0.3333, 0.6667, 0.111], ["Ga", 0.3333, 0.1667, 0.111], ["Ga", 0.5, 0.5, 0.111], ["Ga", 0.6667, 0.8333, 0.111], ["Ga", 0.5, 0.0, 0.111], ["Ga", 0.6667, 0.3333, 0.111], ["Ga", 0.8333, 0.6667, 0.111], ["Ga", 0.8333, 0.1667, 0.111], ["N", 0.1667, 0.6667, 0.1247], ["N", 0.3333, 1.0, 0.1247], ["N", 0.1667, 0.1667, 0.1247], ["N", 0.3333, 0.5, 0.1247], ["N", 0.5, 0.8333, 0.1247], ["N", 0.5, 0.3333, 0.1247], ["N", 0.6667, 0.6667, 0.1247], ["N", 0.8333, 1.0, 0.1247], ["N", 0.6667, 0.1667, 0.1247], ["N", 0.8333, 0.5, 0.1247], ["N", 0.0, 0.8333, 0.1247], ["N", 1.0, 0.3333, 0.1247], ["Ga", 0.1667, 0.6667, 0.1665], ["Ga", 0.3333, 1.0, 0.1665], ["Ga", 0.1667, 0.1667, 0.1665], ["Ga", 0.3333, 0.5, 0.1665], ["Ga", 0.5, 0.8333, 0.1665], ["Ga", 0.5, 0.3333, 0.1665], ["Ga", 0.6667, 0.6667, 0.1665], ["Ga", 0.8333, 1.0, 0.1665], ["Ga", 0.6667, 0.1667, 0.1665], ["Ga", 0.8333, 0.5, 0.1665], ["Ga", 0.0, 0.8333, 0.1665], ["Ga", 1.0, 0.3333, 0.1665], ["N", 0.0, 0.5, 0.1802], ["N", 0.1667, 0.8333, 0.1802], ["N", 0.0, 0.0, 0.1802], ["N", 0.1667, 0.3333, 0.1802], ["N", 0.3333, 0.6667, 0.1802], ["N", 0.3333, 0.1667, 0.1802], ["N", 0.5, 0.5, 0.1802], ["N", 0.6667, 0.8333, 0.1802], ["N", 0.5, 0.0, 0.1802], ["N", 0.6667, 0.3333, 0.1802], ["N", 0.8333, 0.6667, 0.1802], ["N", 0.8333, 0.1667, 0.1802], ["Ga", 0.0, 0.5, 0.2221], ["Ga", 0.1667, 0.8333, 0.2221], ["Ga", 0.0, 0.0, 0.2221], ["Ga", 0.1667, 0.3333, 0.2221], ["Ga", 0.3333, 0.6667, 0.2221], ["Ga", 0.3333, 0.1667, 0.2221], ["Ga", 0.5, 0.5, 0.2221], ["Ga", 0.6667, 0.8333, 0.2221], ["Ga", 0.5, 0.0, 0.2221], ["Ga", 0.6667, 0.3333, 0.2221], ["Ga", 0.8333, 0.6667, 0.2221], ["Ga", 0.8333, 0.1667, 0.2221], ["N", 0.1667, 0.6667, 0.2357], ["N", 0.3333, 1.0, 0.2357], ["N", 0.1667, 0.1667, 0.2357], ["N", 0.3333, 0.5, 0.2357], ["N", 0.5, 0.8333, 0.2357], ["N", 0.5, 0.3333, 0.2357], ["N", 0.6667, 0.6667, 0.2357], ["N", 0.8333, 1.0, 0.2357], ["N", 0.6667, 0.1667, 0.2357], ["N", 0.8333, 0.5, 0.2357], ["N", 0.0, 0.8333, 0.2357], ["N", 1.0, 0.3333, 0.2357], ["H", 0.3333, 1.0, 0.2575], ["H", 0.1667, 0.1667, 0.2575], ["H", 0.3333, 0.5, 0.2575], ["H", 0.5, 0.8333, 0.2575], ["H", 0.6667, 0.6667, 0.2575], ["H", 0.6667, 0.1667, 0.2575], ["H", 0.8333, 0.5, 0.2575], ["H", 0.0, 0.8333, 0.2575], ["H", 1.0, 0.3333, 0.2575], ["Zr", 0.0299, 0.3735, 0.6655], ["O", 0.269, 0.3439, 0.7999], ["O", 0.1687, 0.8134, 0.9604], ["O", 0.5746, 0.4805, 0.7914], ["Zr", 0.5091, 0.652, 0.6604], ["O", 0.8555, 0.7681, 0.7458], ["O", 0.9036, 0.5335, 0.7957], ["O", 0.9999, 0.4848, 0.9592], ["O", 0.1202, 0.4801, 0.8134], ["O", 0.077, 0.8046, 0.7877], ["O", 0.6519, 0.1424, 0.9126], ["Zn", 0.4806, 0.8262, 0.7957], ["O", 0.5321, 0.95, 0.8591], ["O", 0.4947, 0.5509, 0.8611], ["Zr", 0.3277, 0.8285, 0.9334], ["O", 0.8747, 0.1521, 0.8659], ["Zn", 0.0108, 0.8689, 0.7218], ["O", 0.1426, 0.8857, 0.6912], ["Zr", 0.4758, 0.3149, 0.6634], ["O", 0.4942, 0.9574, 0.9601], ["O", 0.3128, 0.3367, 0.7425], ["O", 0.7397, 0.5265, 0.8481], ["O", 0.8324, 0.7644, 0.8141], ["Zn", 0.3875, 0.4725, 0.7138], ["O", 0.7621, 0.2919, 0.7497], ["Zr", 0.177, 0.4786, 0.9321], ["O", 0.3743, 0.6211, 0.6957], ["O", 0.5144, 0.1767, 0.6905], ["O", 0.3062, 0.6868, 0.85], ["O", 0.2097, 0.251, 0.9081], ["Zr", 0.3415, 0.0452, 0.7147], ["O", 0.5341, 0.4837, 0.6891], ["Zr", 0.2599, 0.9766, 0.7806], ["O", 0.7109, 0.0339, 0.689], ["Zr", 0.7961, 0.3766, 0.826], ["Zr", 0.2464, 0.6574, 0.7209], ["O", 0.1865, 0.3506, 0.9617], ["O", 0.0533, 0.5888, 0.7455], ["O", 0.6784, 0.2109, 0.8528], ["Zr", 0.9025, 0.6177, 0.8743], ["O", 0.8602, 0.6685, 0.6396], ["O", 0.0869, 0.5678, 0.6913], ["O", 0.2193, 0.0557, 0.8132], ["Zr", 0.6703, 0.9742, 0.9356], ["O", 0.2768, 0.5915, 0.7603], ["O", 0.3723, 0.6693, 0.6379], ["Zr", 0.0249, 0.9286, 0.829], ["O", 0.162, 0.3187, 0.8538], ["O", 0.6663, 0.8211, 0.8487], ["O", 0.8507, 0.1873, 0.6421], ["Zr", 0.1448, 0.0282, 0.6616], ["O", 0.4344, 0.2399, 0.8746], ["Zn", 0.8749, 0.8643, 0.9421], ["O", 0.6904, 0.8415, 0.9616], ["O", 0.9477, 0.0561, 0.8199], ["Zr", 0.9885, 0.6568, 0.9394], ["O", 0.8802, 0.6276, 0.698], ["Zr", 0.7032, 0.6417, 0.7186], ["Zr", 0.8114, 0.958, 0.6692], ["Zr", 0.5957, 0.3251, 0.7656], ["O", 0.3265, 0.9569, 0.9009], ["O", 0.6977, 0.77, 0.6883], ["O", 0.0228, 0.1987, 0.7631], ["O", 0.4939, 0.6655, 0.8043], ["Zr", 0.8117, 0.3151, 0.9333], ["O", 0.6536, 0.9929, 0.7961], ["Zr", 0.5176, 0.112, 0.88], ["O", 0.0149, 0.5212, 0.6388], ["O", 0.866, 0.245, 0.8114], ["O", 0.1743, 0.021, 0.7432], ["O", 0.4976, 0.8234, 0.9114], ["Zr", 0.0643, 0.2539, 0.8051], ["O", 0.4906, 0.4842, 0.6372], ["Zr", 0.637, 0.6296, 0.8264], ["O", 0.6338, 0.3169, 0.641], ["Zr", 0.399, 0.5029, 0.776], ["O", 0.7045, 0.3473, 0.9615], ["O", 0.361, 0.1866, 0.9612], ["O", 0.1494, 0.8609, 0.6387], ["O", 0.9988, 0.3251, 0.913], ["O", 0.8039, 0.1525, 0.9598], ["Zn", 0.1472, 0.92, 0.8875], ["O", 0.8386, 0.336, 0.6869], ["Zn", 0.8748, 0.686, 0.7805], ["O", 0.5351, 0.022, 0.6387], ["Zn", 0.2033, 0.1818, 0.9468], ["O", 0.0635, 0.0212, 0.8699], ["O", 0.1566, 0.6543, 0.9149], ["Zr", 0.1213, 0.1933, 0.7279], ["O", 0.0965, 0.3219, 0.7023], ["Zr", 0.9983, 0.1408, 0.8924], ["O", 0.5394, 0.6038, 0.7423], ["O", 0.317, 0.1694, 0.6375], ["Zn", 0.7537, 0.158, 0.7748], ["Zr", 0.8778, 0.4596, 0.7206], ["O", 0.9914, 0.0179, 0.6958], ["O", 0.2799, 0.1763, 0.6917], ["Zr", 0.152, 0.5006, 0.8581], ["Zr", 0.1221, 0.6283, 0.7867], ["O", 0.855, 0.6931, 0.9622], ["O", 0.0513, 0.7842, 0.8536], ["O", 0.3301, 0.8619, 0.7243], ["O", 0.8531, 0.4972, 0.9115], ["O", 0.629, 0.2639, 0.8012], ["Zr", 0.6653, 0.1572, 0.6658], ["O", 0.0294, 0.0202, 0.9608], ["O", 0.6675, 0.8277, 0.6383], ["O", 0.4354, 0.1318, 0.754], ["O", 0.313, 0.6528, 0.9587], ["O", 0.9791, 0.003, 0.6387], ["Zr", 0.3391, 0.3525, 0.8754], ["Zr", 0.4806, 0.7419, 0.871], ["O", 0.3124, 0.826, 0.7902], ["O", 0.2929, 0.521, 0.894], ["O", 0.1511, 0.3405, 0.64], ["O", 0.97, 0.7748, 0.908], ["Zr", 0.0115, 0.6802, 0.6628], ["Zr", 0.7282, 0.0409, 0.8379], ["O", 0.962, 0.486, 0.8585], ["O", 0.8379, 0.9824, 0.9142], ["O", 0.7032, 0.4682, 0.7348]]}, "structure_after_r2scan": {"lattice_angstrom": [[9.567, 5.524, 0.0], [-9.567, 5.524, 0.0], [0.0, 0.0, 46.785]], "sites_fractional": [["Ga", 0.9993, 0.5036, 0.599], ["Ga", 0.1643, 0.8385, 0.5995], ["Ga", 0.9929, 0.0002, 0.5987], ["Ga", 0.165, 0.3362, 0.6009], ["Ga", 0.3346, 0.6682, 0.5998], ["Ga", 0.3292, 0.1662, 0.5976], ["Ga", 0.4955, 0.498, 0.5976], ["Ga", 0.6627, 0.8339, 0.5989], ["Ga", 0.5013, 0.0012, 0.6004], ["Ga", 0.6622, 0.3329, 0.6007], ["Ga", 0.8324, 0.668, 0.601], ["Ga", 0.8344, 0.1725, 0.6008], ["N", 0.1676, 0.6718, 0.5867], ["N", 0.3338, 0.001, 0.5861], ["N", 0.1615, 0.1674, 0.5861], ["N", 0.3296, 0.4993, 0.5853], ["N", 0.4987, 0.8354, 0.5854], ["N", 0.4975, 0.3319, 0.5854], ["N", 0.6657, 0.6668, 0.5863], ["N", 0.8289, 0.0034, 0.5863], ["N", 0.6679, 0.1705, 0.5864], ["N", 0.8292, 0.4995, 0.5867], ["N", 0.9963, 0.8354, 0.5856], ["N", 0.9991, 0.3367, 0.586], ["Ga", 0.1673, 0.6676, 0.5446], ["Ga", 0.3339, 0.9997, 0.5443], ["Ga", 0.1657, 0.1673, 0.5443], ["Ga", 0.3322, 0.4996, 0.5441], ["Ga", 0.4997, 0.8338, 0.5442], ["Ga", 0.5004, 0.3332, 0.5439], ["Ga", 0.6673, 0.667, 0.5445], ["Ga", 0.8326, 0.0009, 0.5444], ["Ga", 0.6673, 0.1674, 0.5448], ["Ga", 0.8324, 0.4997, 0.5448], ["Ga", 0.9993, 0.8333, 0.5442], ["Ga", 0.9998, 0.3335, 0.5445], ["N", 0.0, 0.5, 0.5305], ["N", 0.1667, 0.8333, 0.5305], ["N", 0.0, 0.0, 0.5305], ["N", 0.1667, 0.3333, 0.5305], ["N", 0.3333, 0.6667, 0.5305], ["N", 0.3333, 0.1667, 0.5305], ["N", 0.5, 0.5, 0.5305], ["N", 0.6667, 0.8333, 0.5305], ["N", 0.5, 0.0, 0.5305], ["N", 0.6667, 0.3333, 0.5305], ["N", 0.8333, 0.6667, 0.5305], ["N", 0.8333, 0.1667, 0.5305], ["Ga", 0.0, 0.5, 0.4887], ["Ga", 0.1667, 0.8333, 0.4887], ["Ga", 0.0, 0.0, 0.4887], ["Ga", 0.1667, 0.3333, 0.4887], ["Ga", 0.3333, 0.6667, 0.4887], ["Ga", 0.3333, 0.1667, 0.4887], ["Ga", 0.5, 0.5, 0.4887], ["Ga", 0.6667, 0.8333, 0.4887], ["Ga", 0.5, 0.0, 0.4887], ["Ga", 0.6667, 0.3333, 0.4887], ["Ga", 0.8333, 0.6667, 0.4887], ["Ga", 0.8333, 0.1667, 0.4887], ["N", 0.1667, 0.6667, 0.475], ["N", 0.3333, 1.0, 0.475], ["N", 0.1667, 0.1667, 0.475], ["N", 0.3333, 0.5, 0.475], ["N", 0.5, 0.8333, 0.475], ["N", 0.5, 0.3333, 0.475], ["N", 0.6667, 0.6667, 0.475], ["N", 0.8333, 1.0, 0.475], ["N", 0.6667, 0.1667, 0.475], ["N", 0.8333, 0.5, 0.475], ["N", 0.0, 0.8333, 0.475], ["N", 1.0, 0.3333, 0.475], ["Ga", 0.1667, 0.6667, 0.4332], ["Ga", 0.3333, 1.0, 0.4332], ["Ga", 0.1667, 0.1667, 0.4332], ["Ga", 0.3333, 0.5, 0.4332], ["Ga", 0.5, 0.8333, 0.4332], ["Ga", 0.5, 0.3333, 0.4332], ["Ga", 0.6667, 0.6667, 0.4332], ["Ga", 0.8333, 1.0, 0.4332], ["Ga", 0.6667, 0.1667, 0.4332], ["Ga", 0.8333, 0.5, 0.4332], ["Ga", 0.0, 0.8333, 0.4332], ["Ga", 1.0, 0.3333, 0.4332], ["N", 0.0, 0.5, 0.4195], ["N", 0.1667, 0.8333, 0.4195], ["N", 0.0, 0.0, 0.4195], ["N", 0.1667, 0.3333, 0.4195], ["N", 0.3333, 0.6667, 0.4195], ["N", 0.3333, 0.1667, 0.4195], ["N", 0.5, 0.5, 0.4195], ["N", 0.6667, 0.8333, 0.4195], ["N", 0.5, 0.0, 0.4195], ["N", 0.6667, 0.3333, 0.4195], ["N", 0.8333, 0.6667, 0.4195], ["N", 0.8333, 0.1667, 0.4195], ["Ga", 0.0, 0.5, 0.3777], ["Ga", 0.1667, 0.8333, 0.3777], ["Ga", 0.0, 0.0, 0.3777], ["Ga", 0.1667, 0.3333, 0.3777], ["Ga", 0.3333, 0.6667, 0.3777], ["Ga", 0.3333, 0.1667, 0.3777], ["Ga", 0.5, 0.5, 0.3777], ["Ga", 0.6667, 0.8333, 0.3777], ["Ga", 0.5, 0.0, 0.3777], ["Ga", 0.6667, 0.3333, 0.3777], ["Ga", 0.8333, 0.6667, 0.3777], ["Ga", 0.8333, 0.1667, 0.3777], ["N", 0.1667, 0.6667, 0.364], ["N", 0.3333, 1.0, 0.364], ["N", 0.1667, 0.1667, 0.364], ["N", 0.3333, 0.5, 0.364], ["N", 0.5, 0.8333, 0.364], ["N", 0.5, 0.3333, 0.364], ["N", 0.6667, 0.6667, 0.364], ["N", 0.8333, 1.0, 0.364], ["N", 0.6667, 0.1667, 0.364], ["N", 0.8333, 0.5, 0.364], ["N", 0.0, 0.8333, 0.364], ["N", 1.0, 0.3333, 0.364], ["H", 0.3333, 1.0, 0.3422], ["H", 0.1667, 0.1667, 0.3422], ["H", 0.3333, 0.5, 0.3422], ["H", 0.5, 0.8333, 0.3422], ["H", 0.6667, 0.6667, 0.3422], ["H", 0.6667, 0.1667, 0.3422], ["H", 0.8333, 0.5, 0.3422], ["H", 0.0, 0.8333, 0.3422], ["H", 1.0, 0.3333, 0.3422], ["Ga", 0.0007, 0.4948, 0.9999], ["Ga", 0.1683, 0.8328, 0.0004], ["Ga", 0.0071, 0.0033, 0.9994], ["Ga", 0.1681, 0.3309, 0.0003], ["Ga", 0.3335, 0.6649, 0.998], ["Ga", 0.3379, 0.1659, 0.9985], ["Ga", 0.5007, 0.4967, 0.0069], ["Ga", 0.6694, 0.8326, 0.0002], ["Ga", 0.5002, 0.9958, 0.9991], ["Ga", 0.6702, 0.3327, 0.9994], ["Ga", 0.837, 0.6678, 0.0014], ["Ga", 0.8313, 0.1621, 0.9991], ["N", 0.1672, 0.6631, 0.0133], ["N", 0.3358, 0.9977, 0.0133], ["N", 0.1721, 0.1685, 0.0141], ["N", 0.3349, 0.5006, 0.0137], ["N", 0.5002, 0.8284, 0.0133], ["N", 0.5052, 0.3328, 0.0142], ["N", 0.6682, 0.6654, 0.014], ["N", 0.8367, 0.9996, 0.0135], ["N", 0.6652, 0.163, 0.0133], ["N", 0.8372, 0.5003, 0.0138], ["N", 0.0038, 0.8353, 0.0142], ["N", 0.999, 0.3287, 0.0132], ["Ga", 0.1666, 0.6662, 0.055], ["Ga", 0.3339, 0.9997, 0.055], ["Ga", 0.1673, 0.1666, 0.0552], ["Ga", 0.3318, 0.5005, 0.0559], ["Ga", 0.4996, 0.8327, 0.0549], ["Ga", 0.5006, 0.3311, 0.056], ["Ga", 0.6683, 0.6683, 0.0563], ["Ga", 0.8346, 0.0008, 0.0551], ["Ga", 0.6662, 0.1656, 0.055], ["Ga", 0.8341, 0.4998, 0.0553], ["Ga", 0.0014, 0.8346, 0.0555], ["Ga", 0.9992, 0.3323, 0.0551], ["N", 0.0, 0.5, 0.0692], ["N", 0.1667, 0.8333, 0.0692], ["N", 0.0, 0.0, 0.0692], ["N", 0.1667, 0.3333, 0.0692], ["N", 0.3333, 0.6667, 0.0692], ["N", 0.3333, 0.1667, 0.0692], ["N", 0.5, 0.5, 0.0692], ["N", 0.6667, 0.8333, 0.0692], ["N", 0.5, 0.0, 0.0692], ["N", 0.6667, 0.3333, 0.0692], ["N", 0.8333, 0.6667, 0.0692], ["N", 0.8333, 0.1667, 0.0692], ["Ga", 0.0, 0.5, 0.111], ["Ga", 0.1667, 0.8333, 0.111], ["Ga", 0.0, 0.0, 0.111], ["Ga", 0.1667, 0.3333, 0.111], ["Ga", 0.3333, 0.6667, 0.111], ["Ga", 0.3333, 0.1667, 0.111], ["Ga", 0.5, 0.5, 0.111], ["Ga", 0.6667, 0.8333, 0.111], ["Ga", 0.5, 0.0, 0.111], ["Ga", 0.6667, 0.3333, 0.111], ["Ga", 0.8333, 0.6667, 0.111], ["Ga", 0.8333, 0.1667, 0.111], ["N", 0.1667, 0.6667, 0.1247], ["N", 0.3333, 1.0, 0.1247], ["N", 0.1667, 0.1667, 0.1247], ["N", 0.3333, 0.5, 0.1247], ["N", 0.5, 0.8333, 0.1247], ["N", 0.5, 0.3333, 0.1247], ["N", 0.6667, 0.6667, 0.1247], ["N", 0.8333, 1.0, 0.1247], ["N", 0.6667, 0.1667, 0.1247], ["N", 0.8333, 0.5, 0.1247], ["N", 0.0, 0.8333, 0.1247], ["N", 1.0, 0.3333, 0.1247], ["Ga", 0.1667, 0.6667, 0.1665], ["Ga", 0.3333, 1.0, 0.1665], ["Ga", 0.1667, 0.1667, 0.1665], ["Ga", 0.3333, 0.5, 0.1665], ["Ga", 0.5, 0.8333, 0.1665], ["Ga", 0.5, 0.3333, 0.1665], ["Ga", 0.6667, 0.6667, 0.1665], ["Ga", 0.8333, 1.0, 0.1665], ["Ga", 0.6667, 0.1667, 0.1665], ["Ga", 0.8333, 0.5, 0.1665], ["Ga", 0.0, 0.8333, 0.1665], ["Ga", 1.0, 0.3333, 0.1665], ["N", 0.0, 0.5, 0.1802], ["N", 0.1667, 0.8333, 0.1802], ["N", 0.0, 0.0, 0.1802], ["N", 0.1667, 0.3333, 0.1802], ["N", 0.3333, 0.6667, 0.1802], ["N", 0.3333, 0.1667, 0.1802], ["N", 0.5, 0.5, 0.1802], ["N", 0.6667, 0.8333, 0.1802], ["N", 0.5, 0.0, 0.1802], ["N", 0.6667, 0.3333, 0.1802], ["N", 0.8333, 0.6667, 0.1802], ["N", 0.8333, 0.1667, 0.1802], ["Ga", 0.0, 0.5, 0.2221], ["Ga", 0.1667, 0.8333, 0.2221], ["Ga", 0.0, 0.0, 0.2221], ["Ga", 0.1667, 0.3333, 0.2221], ["Ga", 0.3333, 0.6667, 0.2221], ["Ga", 0.3333, 0.1667, 0.2221], ["Ga", 0.5, 0.5, 0.2221], ["Ga", 0.6667, 0.8333, 0.2221], ["Ga", 0.5, 0.0, 0.2221], ["Ga", 0.6667, 0.3333, 0.2221], ["Ga", 0.8333, 0.6667, 0.2221], ["Ga", 0.8333, 0.1667, 0.2221], ["N", 0.1667, 0.6667, 0.2357], ["N", 0.3333, 1.0, 0.2357], ["N", 0.1667, 0.1667, 0.2357], ["N", 0.3333, 0.5, 0.2357], ["N", 0.5, 0.8333, 0.2357], ["N", 0.5, 0.3333, 0.2357], ["N", 0.6667, 0.6667, 0.2357], ["N", 0.8333, 1.0, 0.2357], ["N", 0.6667, 0.1667, 0.2357], ["N", 0.8333, 0.5, 0.2357], ["N", 0.0, 0.8333, 0.2357], ["N", 1.0, 0.3333, 0.2357], ["H", 0.3333, 1.0, 0.2575], ["H", 0.1667, 0.1667, 0.2575], ["H", 0.3333, 0.5, 0.2575], ["H", 0.5, 0.8333, 0.2575], ["H", 0.6667, 0.6667, 0.2575], ["H", 0.6667, 0.1667, 0.2575], ["H", 0.8333, 0.5, 0.2575], ["H", 0.0, 0.8333, 0.2575], ["H", 1.0, 0.3333, 0.2575], ["Zr", 0.0225, 0.3699, 0.6651], ["O", 0.2607, 0.335, 0.7985], ["O", 0.1677, 0.8105, 0.9606], ["O", 0.5715, 0.4817, 0.7908], ["Zr", 0.5033, 0.6463, 0.6606], ["O", 0.8491, 0.7624, 0.7464], ["O", 0.8985, 0.53, 0.7953], ["O", 0.9969, 0.4809, 0.9591], ["O", 0.1145, 0.4797, 0.8142], ["O", 0.0756, 0.8042, 0.7893], ["O", 0.65, 0.1399, 0.9125], ["Zn", 0.4848, 0.8263, 0.7921], ["O", 0.5145, 0.9487, 0.8585], ["O", 0.4891, 0.5506, 0.8604], ["Zr", 0.3269, 0.8257, 0.9336], ["O", 0.8674, 0.1267, 0.8625], ["Zn", 0.0076, 0.8619, 0.7227], ["O", 0.1379, 0.8807, 0.6913], ["Zr", 0.4705, 0.3097, 0.6634], ["O", 0.4931, 0.9551, 0.9601], ["O", 0.2923, 0.3307, 0.7419], ["O", 0.7335, 0.5236, 0.8479], ["O", 0.8305, 0.7632, 0.8155], ["Zn", 0.3786, 0.4637, 0.7132], ["O", 0.7627, 0.2878, 0.7507], ["Zr", 0.1727, 0.4734, 0.9318], ["O", 0.3661, 0.6136, 0.6954], ["O", 0.5086, 0.1706, 0.6901], ["O", 0.2951, 0.6834, 0.8504], ["O", 0.2052, 0.2505, 0.9077], ["Zr", 0.3368, 0.0426, 0.715], ["O", 0.528, 0.4773, 0.6892], ["Zr", 0.2634, 0.9747, 0.7809], ["O", 0.7098, 0.0312, 0.6885], ["Zr", 0.793, 0.376, 0.8261], ["Zr", 0.2431, 0.6554, 0.7209], ["O", 0.1816, 0.3462, 0.9613], ["O", 0.0505, 0.5888, 0.7457], ["O", 0.676, 0.2093, 0.8539], ["Zr", 0.8925, 0.6137, 0.8748], ["O", 0.8581, 0.6696, 0.6397], ["O", 0.0814, 0.5621, 0.6915], ["O", 0.2343, 0.0468, 0.8156], ["Zr", 0.6695, 0.9721, 0.9353], ["O", 0.2721, 0.5885, 0.7602], ["O", 0.3703, 0.6666, 0.6376], ["Zr", 0.0328, 0.924, 0.8289], ["O", 0.1542, 0.3156, 0.8536], ["O", 0.6501, 0.8209, 0.8469], ["O", 0.8466, 0.1919, 0.6413], ["Zr", 0.1412, 0.0233, 0.6618], ["O", 0.4303, 0.2404, 0.8747], ["Zn", 0.8747, 0.8609, 0.9414], ["O", 0.6889, 0.839, 0.9612], ["O", 0.972, 0.0564, 0.8162], ["Zr", 0.9871, 0.6543, 0.9396], ["O", 0.877, 0.6257, 0.6984], ["Zr", 0.6975, 0.6353, 0.7192], ["Zr", 0.8066, 0.9492, 0.6698], ["Zr", 0.5997, 0.3167, 0.7661], ["O", 0.3225, 0.9546, 0.9019], ["O", 0.6896, 0.7633, 0.6889], ["O", 0.9943, 0.1945, 0.7625], ["O", 0.487, 0.6619, 0.8032], ["Zr", 0.8074, 0.3123, 0.9333], ["O", 0.6565, 0.9944, 0.7939], ["Zr", 0.5109, 0.1115, 0.8804], ["O", 0.0108, 0.5206, 0.6387], ["O", 0.8602, 0.2413, 0.8121], ["O", 0.1691, 0.0172, 0.7437], ["O", 0.4964, 0.8236, 0.9111], ["Zr", 0.0611, 0.2539, 0.8063], ["O", 0.4862, 0.4801, 0.6371], ["Zr", 0.6322, 0.6293, 0.8257], ["O", 0.6283, 0.3124, 0.6406], ["Zr", 0.3951, 0.498, 0.7755], ["O", 0.6996, 0.3441, 0.9614], ["O", 0.3576, 0.1839, 0.961], ["O", 0.1464, 0.858, 0.6387], ["O", 0.9951, 0.3252, 0.9109], ["O", 0.8037, 0.1516, 0.9595], ["Zn", 0.1426, 0.9149, 0.8883], ["O", 0.8313, 0.3336, 0.6869], ["Zn", 0.8713, 0.6853, 0.7815], ["O", 0.5309, 0.0178, 0.6386], ["Zn", 0.2, 0.1776, 0.9459], ["O", 0.065, 0.0193, 0.8698], ["O", 0.1535, 0.6513, 0.915], ["Zr", 0.1041, 0.1847, 0.7283], ["O", 0.0801, 0.3077, 0.7015], ["Zr", 0.9946, 0.1374, 0.891], ["O", 0.5294, 0.5952, 0.7415], ["O", 0.3119, 0.1648, 0.6374], ["Zn", 0.794, 0.1558, 0.7715], ["Zr", 0.8744, 0.4559, 0.721], ["O", 0.9849, 0.0088, 0.6965], ["O", 0.2746, 0.1717, 0.6917], ["Zr", 0.1429, 0.4979, 0.859], ["Zr", 0.1199, 0.6268, 0.7869], ["O", 0.8532, 0.6885, 0.9625], ["O", 0.0477, 0.7766, 0.855], ["O", 0.3271, 0.8601, 0.7242], ["O", 0.8491, 0.4954, 0.9121], ["O", 0.6201, 0.2656, 0.8036], ["Zr", 0.6614, 0.1541, 0.6657], ["O", 0.0277, 0.0162, 0.9607], ["O", 0.6644, 0.8229, 0.6384], ["O", 0.4329, 0.1303, 0.7539], ["O", 0.3107, 0.6484, 0.9585], ["O", 0.9763, 0.0012, 0.6391], ["Zr", 0.335, 0.3524, 0.8749], ["Zr", 0.4711, 0.7396, 0.8704], ["O", 0.3123, 0.8224, 0.7888], ["O", 0.2891, 0.5192, 0.8938], ["O", 0.1471, 0.3421, 0.6396], ["O", 0.9638, 0.773, 0.9089], ["Zr", 0.0073, 0.6772, 0.6632], ["Zr", 0.7066, 0.0402, 0.8367], ["O", 0.9532, 0.4827, 0.8592], ["O", 0.8375, 0.982, 0.9141], ["O", 0.6994, 0.4623, 0.7349]]}, "definitions": "The barrier for holes is the channel's valence edge less the insulator's, and that for electrons is the insulator's conduction edge less the channel's. By our own rule, the glass's valence edge passes over one filled level for every 20 anions, which in oxides usually puts it 0.2 to 0.7 eV under the highest, and with nitrogen can put it further. Its conduction edge passes over up to as many empty levels that are spread over fewer than ten atoms.", "run_times": ["r²SCAN and HSE06 on the channel's crystal (4 atoms): 11 s on 16 vCPUs (Intel Xeon).", "melt, quench and vibrations of the glass with PET-MAD, 6 runs (98 atoms): 1,277 to 1,939 s each on 4 vCPUs (AMD EPYC).", "r²SCAN relaxation of the glass in the DFT code, 6 runs (98 atoms): 162 to 649 s each on 16 vCPUs (Intel Xeon).", "levels of the glass in the DFT code, once with HSE06 and twice with dielectric-dependent PBE0, 6 runs (98 atoms): 333 to 477 s each on 16 vCPUs (Intel Xeon).", "melt and quench of the insulator on the channel with PET-MAD, 10 runs (289 atoms): 684 to 1,888 s each on 16 vCPUs (AMD EPYC, Intel Xeon).", "r²SCAN relaxation of the stack in the DFT code, 10 runs (379 atoms): 549 to 1,108 s each on 16 vCPUs (Intel Xeon)."]}